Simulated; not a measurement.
{"material": "amorphous Sn₀.₈Ga₀.₂O₁.₉ on Si", "family": "amorphous insulators on silicon, germanium and other cubic channels", "design": {"channel": "Si", "host": "Sn", "guest": "Ga", "share": 0.2, "nitrogen": 0}, "what": "one periodic stack of amorphous Sn₀.₈Ga₀.₂O₁.₉ and Si(001), with two interfaces", "formula": "Ga8Sn32O92Si88", "method": "A stack is periodic, with two abrupt interfaces on Si(001), and has no native oxide, interlayer, hydrogen or fixed charge. The insulator has just enough extra anions to take the electrons of the faces' cut bonds. The insulator was melted and quenched between the faces by the learned potential PET-MAD, with every mass set to 25 u, under restraints that keep the channel whole, its back bonds free of anions, the anions apart and the film unpolarised. Then r²SCAN relaxed it for up to about eight steps at one k-point, with the channel's inner planes held, and lined up the two sides by the potentials at their atoms. The insulator's edges are medians over 6 cells of the glass alone, which PET-MAD quenched and r²SCAN relaxed. They are from PBE0 with 1/ε∞ of exact exchange, in one snapshot of PET-MAD's zero-point and 300 K vibrations. The channel's edges are HSE06's at r²SCAN's lattice, with the valence edge raised as spin–orbit coupling raises r²SCAN's. The code is our DFT code, but for the channel's lattice and spin–orbit shift and the glass's ε∞, which are VASP's.", "check_against_measurements": {"summary": "This method failed its check, against internal photoemission from one group on 12 channels and photoemission from seven groups on silicon. Between channels, a change in the insulator's conduction edge over the channel's valence edge was 0.68 eV off (root mean square), where 0.5 was allowed and predicting no change gives 0.70. A change of insulator was 0.69 eV off for electrons, against 0.64, and 0.87 for holes, against 0.92. Without silica, both were about twice as far off as predicting no change. Against internal photoemission, the conduction edges of insulators other than silica lay 0.5 eV too low on silicon, on average, and 0.5 eV too high on germanium. Barriers for holes were 0.7 eV too high on average, and Al₂O₃'s and HfO₂'s on silicon 0.9 to 2.3 eV too high. Nine of the alloy channels weren't compared, SiGe among them. The channel's gap, which the barrier for electrons subtracts, is unchecked, as are the density, the permittivity and the bonds.", "properties": {}}, "caveats": ["The potential feels no long-range field, and it sets where the ions near the interface end up, and so the interface's dipole. Melting eight pairs again in r²SCAN moved their mean barriers by up to 0.7 eV, and the standard errors leave that out.", "A stack has a gap if r²SCAN gives it over 0.3 eV at its one k-point. The others are averaged in, and the mean is unsound if they are the majority.", "By our own rule, a cell is partly crystallised if its cations' strongest Bragg peak is over half a perfect crystal's. Glassy ones have 0.15 to 0.4 of it, and some lie between.", "The hybrid's gaps of these glasses can miss those of real films by about 2 eV either way. Silica's is 9.9 eV against a measured 8.9 (Afanas'ev and Stesmans, 2000)."], "this_stack": {"electron_barrier_ev": null, "hole_barrier_ev": null, "r2scan_gap_at_one_k_point_ev": 0.078}, "mean_of_all_stacks": {"electron_barrier_ev": null, "hole_barrier_ev": null, "percent_with_a_gap": 10.0}, "partly_crystallised": false, "strongest_bragg_peak_of_the_cations": 0.221, "mean_atom_of_the_channel_faces": {"bonds_to_insulator_anions": 2.062, "bonds_to_insulator_cations": 0.0, "bonds_along_the_face": 0.0, "share_with_under_four_bonds": 0.0}, "largest_force_left_ev_angstrom": 0.082, "quench_ps": 14.7, "structure_from_learned_potential": {"lattice_angstrom": [[10.88, 0.0, 0.0], [0.0, 10.88, 0.0], [0.0, 0.0, 30.434]], "sites_fractional": [["Si", 0.0169, 0.0306, 0.4527], ["Si", 0.2254, 0.2389, 0.4479], ["Si", 0.0336, 0.5094, 0.4441], ["Si", 0.1704, 0.7401, 0.4757], ["Si", 0.5105, 0.0198, 0.4485], ["Si", 0.7336, 0.21, 0.4557], ["Si", 0.5284, 0.5179, 0.4501], ["Si", 0.7344, 0.7317, 0.4436], ["Si", 0.1278, 0.3705, 0.3975], ["Si", 0.3746, 0.1315, 0.4046], ["Si", 0.1237, 0.8712, 0.4122], ["Si", 0.3912, 0.6128, 0.4002], ["Si", 0.636, 0.3699, 0.408], ["Si", 0.8721, 0.1213, 0.4043], ["Si", 0.6179, 0.8738, 0.4031], ["Si", 0.8783, 0.6172, 0.4033], ["Si", 0.9946, 0.2465, 0.3573], ["Si", 0.2495, 0.9967, 0.3618], ["Si", 0.0011, 0.7525, 0.3607], ["Si", 0.2542, 0.5003, 0.3569], ["Si", 0.5022, 0.2547, 0.3598], ["Si", 0.7488, 0.9966, 0.3586], ["Si", 0.4981, 0.7507, 0.3571], ["Si", 0.7519, 0.4947, 0.3588], ["Si", 0.125, 0.125, 0.3128], ["Si", 0.375, 0.375, 0.3128], ["Si", 0.125, 0.625, 0.3128], ["Si", 0.375, 0.875, 0.3128], ["Si", 0.625, 0.125, 0.3128], ["Si", 0.875, 0.375, 0.3128], ["Si", 0.625, 0.625, 0.3128], ["Si", 0.875, 0.875, 0.3128], ["Si", 0.0, 0.0, 0.2681], ["Si", 0.25, 0.25, 0.2681], ["Si", 0.0, 0.5, 0.2681], ["Si", 0.25, 0.75, 0.2681], ["Si", 0.5, 0.0, 0.2681], ["Si", 0.75, 0.25, 0.2681], ["Si", 0.5, 0.5, 0.2681], ["Si", 0.75, 0.75, 0.2681], ["Si", 0.125, 0.375, 0.2234], ["Si", 0.375, 0.125, 0.2234], ["Si", 0.125, 0.875, 0.2234], ["Si", 0.375, 0.625, 0.2234], ["Si", 0.625, 0.375, 0.2234], ["Si", 0.875, 0.125, 0.2234], ["Si", 0.625, 0.875, 0.2234], ["Si", 0.875, 0.625, 0.2234], ["Si", 0.0, 0.25, 0.1787], ["Si", 0.25, 0.0, 0.1787], ["Si", 0.0, 0.75, 0.1787], ["Si", 0.25, 0.5, 0.1787], ["Si", 0.5, 0.25, 0.1787], ["Si", 0.75, 0.0, 0.1787], ["Si", 0.5, 0.75, 0.1787], ["Si", 0.75, 0.5, 0.1787], ["Si", 0.125, 0.125, 0.1341], ["Si", 0.375, 0.375, 0.1341], ["Si", 0.125, 0.625, 0.1341], ["Si", 0.375, 0.875, 0.1341], ["Si", 0.625, 0.125, 0.1341], ["Si", 0.875, 0.375, 0.1341], ["Si", 0.625, 0.625, 0.1341], ["Si", 0.875, 0.875, 0.1341], ["Si", 0.9979, 0.0069, 0.0903], ["Si", 0.2524, 0.248, 0.0864], ["Si", 0.0052, 0.4976, 0.0885], ["Si", 0.2484, 0.7488, 0.0901], ["Si", 0.4996, 0.0043, 0.0875], ["Si", 0.7464, 0.2513, 0.0881], ["Si", 0.4968, 0.5025, 0.0884], ["Si", 0.7478, 0.7488, 0.0915], ["Si", 0.1283, 0.3731, 0.0406], ["Si", 0.3827, 0.1318, 0.0381], ["Si", 0.129, 0.8846, 0.0489], ["Si", 0.3639, 0.6207, 0.0435], ["Si", 0.6228, 0.3804, 0.0433], ["Si", 0.8732, 0.126, 0.0435], ["Si", 0.6218, 0.8666, 0.0464], ["Si", 0.8749, 0.6276, 0.0484], ["Si", 0.9717, 0.2769, 0.9981], ["Si", 0.2696, 0.9783, 0.9996], ["Si", 0.9877, 0.772, 0.0086], ["Si", 0.2699, 0.477, 0.9922], ["Si", 0.4935, 0.2814, 0.9907], ["Si", 0.773, 0.9656, 0.0047], ["Si", 0.4723, 0.7638, 0.0016], ["Si", 0.7674, 0.4933, 0.0012], ["O", 0.8269, 0.6345, 0.8226], ["O", 0.709, 0.1298, 0.749], ["O", 0.2258, 0.2978, 0.6737], ["O", 0.7716, 0.2663, 0.5953], ["Sn", 0.8569, 0.4344, 0.5777], ["O", 0.8872, 0.998, 0.7122], ["Ga", 0.3734, 0.1304, 0.7825], ["O", 0.4034, 0.1053, 0.6468], ["O", 0.6827, 0.1332, 0.6615], ["O", 0.7254, 0.544, 0.9545], ["Sn", 0.4287, 0.9054, 0.6412], ["O", 0.7945, 0.7217, 0.5662], ["O", 0.3497, 0.8038, 0.6937], ["O", 0.6304, 0.6303, 0.4686], ["O", 0.9536, 0.477, 0.7354], ["O", 0.0685, 0.3667, 0.8588], ["O", 0.3052, 0.7403, 0.4982], ["O", 0.514, 0.6951, 0.7805], ["O", 0.4757, 0.9952, 0.7897], ["Ga", 0.6615, 0.6268, 0.5343], ["O", 0.0401, 0.8215, 0.7959], ["O", 0.4855, 0.386, 0.8754], ["O", 0.9716, 0.0103, 0.5053], ["O", 0.7519, 0.4865, 0.5303], ["O", 0.6075, 0.2118, 0.8202], ["O", 0.2728, 0.2454, 0.9179], ["O", 0.1088, 0.8923, 0.6844], ["O", 0.0655, 0.7059, 0.9717], ["Sn", 0.3028, 0.3383, 0.8633], ["O", 0.8451, 0.0263, 0.8111], ["Sn", 0.2188, 0.0861, 0.8952], ["O", 0.4703, 0.451, 0.4914], ["Ga", 0.3338, 0.1859, 0.6931], ["O", 0.0416, 0.1134, 0.8754], ["O", 0.2157, 0.5147, 0.944], ["Sn", 0.41, 0.8462, 0.534], ["O", 0.2075, 0.5532, 0.7164], ["O", 0.3233, 0.8808, 0.5887], ["O", 0.5131, 0.3647, 0.6208], ["O", 0.7192, 0.7654, 0.9089], ["O", 0.9454, 0.3986, 0.6502], ["Sn", 0.7686, 0.5852, 0.8922], ["O", 0.9527, 0.5933, 0.8916], ["O", 0.5282, 0.9471, 0.6973], ["O", 0.5662, 0.2401, 0.9466], ["O", 0.7796, 0.8775, 0.6507], ["O", 0.0102, 0.8402, 0.5956], ["Sn", 0.906, 0.1335, 0.7602], ["O", 0.9681, 0.2284, 0.7088], ["Sn", 0.5522, 0.18, 0.6123], ["Sn", 0.2459, 0.5225, 0.7788], ["Sn", 0.9142, 0.8416, 0.5324], ["O", 0.5003, 0.218, 0.5514], ["O", 0.4534, 0.2332, 0.7397], ["Ga", 0.0988, 0.6205, 0.9231], ["O", 0.7432, 0.5236, 0.6284], ["O", 0.0827, 0.5744, 0.8063], ["Sn", 0.9338, 0.2638, 0.8875], ["O", 0.5604, 0.9888, 0.6005], ["Sn", 0.8374, 0.2393, 0.6592], ["O", 0.628, 0.964, 0.8651], ["Sn", 0.1541, 0.9208, 0.7455], ["Sn", 0.0678, 0.6687, 0.6125], ["Sn", 0.8421, 0.5348, 0.6855], ["Sn", 0.6338, 0.2697, 0.8854], ["Sn", 0.9588, 0.9358, 0.6509], ["O", 0.2834, 0.0633, 0.7349], ["O", 0.8794, 0.2764, 0.8036], ["Ga", 0.4938, 0.5105, 0.8295], ["O", 0.8016, 0.2255, 0.5024], ["Sn", 0.9926, 0.4166, 0.7989], ["O", 0.5253, 0.5588, 0.5681], ["Sn", 0.2876, 0.7835, 0.8449], ["Sn", 0.4421, 0.3908, 0.5529], ["Sn", 0.7747, 0.9451, 0.9016], ["Sn", 0.6556, 0.0266, 0.8061], ["Sn", 0.463, 0.8454, 0.7483], ["O", 0.3366, 0.6061, 0.8305], ["O", 0.5817, 0.7883, 0.5381], ["O", 0.5951, 0.6102, 0.8649], ["O", 0.0683, 0.7608, 0.5138], ["O", 0.8079, 0.8056, 0.4808], ["O", 0.204, 0.0092, 0.9534], ["O", 0.5549, 0.7528, 0.6302], ["O", 0.1462, 0.3582, 0.767], ["O", 0.9915, 0.2927, 0.5617], ["O", 0.801, 0.9723, 0.5614], ["O", 0.4333, 0.9757, 0.4908], ["Ga", 0.9945, 0.6957, 0.839], ["O", 0.9631, 0.661, 0.6645], ["O", 0.141, 0.7175, 0.8757], ["O", 0.5125, 0.6978, 0.9575], ["O", 0.1993, 0.9475, 0.8532], ["O", 0.6229, 0.1109, 0.4629], ["O", 0.7287, 0.6462, 0.7156], ["O", 0.418, 0.8321, 0.8833], ["O", 0.6737, 0.8752, 0.7614], ["O", 0.0031, 0.2443, 0.948], ["O", 0.8847, 0.8708, 0.9906], ["O", 0.0025, 0.4387, 0.4895], ["Sn", 0.623, 0.3053, 0.7552], ["O", 0.3873, 0.3862, 0.9837], ["Sn", 0.0895, 0.3788, 0.7019], ["O", 0.2718, 0.4325, 0.5706], ["Sn", 0.5587, 0.5513, 0.6328], ["O", 0.3684, 0.399, 0.8024], ["O", 0.3084, 0.1673, 0.8364], ["O", 0.937, 0.1037, 0.6234], ["O", 0.2496, 0.3059, 0.4947], ["O", 0.2881, 0.8218, 0.7777], ["Sn", 0.1289, 0.3957, 0.5345], ["Ga", 0.3121, 0.6375, 0.678], ["Ga", 0.5489, 0.7467, 0.9016], ["O", 0.0196, 0.5313, 0.5728], ["O", 0.1493, 0.602, 0.4565], ["O", 0.3759, 0.8756, 0.9915], ["O", 0.7343, 0.36, 0.7041], ["O", 0.8692, 0.3849, 0.9951], ["O", 0.0713, 0.0616, 0.7789], ["O", 0.4563, 0.5559, 0.6849], ["Sn", 0.6812, 0.8501, 0.5933], ["O", 0.6213, 0.4705, 0.7878], ["O", 0.7849, 0.1513, 0.892], ["Sn", 0.6922, 0.6578, 0.7774], ["O", 0.2389, 0.6484, 0.6254], ["Sn", 0.0138, 0.9697, 0.8348], ["O", 0.123, 0.1337, 0.4595], ["Sn", 0.7061, 0.9757, 0.7015], ["Sn", 0.8794, 0.1421, 0.5541], ["O", 0.7804, 0.3915, 0.8829], ["O", 0.9289, 0.8673, 0.8794], ["O", 0.7121, 0.0027, 0.9585]]}, "structure_after_r2scan": {"lattice_angstrom": [[10.88, 0.0, 0.0], [0.0, 10.88, 0.0], [0.0, 0.0, 30.434]], "sites_fractional": [["Si", 0.0166, 0.0339, 0.451], ["Si", 0.2241, 0.2425, 0.4463], ["Si", 0.0351, 0.5161, 0.4415], ["Si", 0.1729, 0.7464, 0.4723], ["Si", 0.5092, 0.0221, 0.4475], ["Si", 0.7328, 0.2115, 0.4534], ["Si", 0.5313, 0.5183, 0.45], ["Si", 0.735, 0.7335, 0.4428], ["Si", 0.126, 0.3722, 0.3964], ["Si", 0.3737, 0.1344, 0.4043], ["Si", 0.1232, 0.876, 0.4098], ["Si", 0.3911, 0.6112, 0.4004], ["Si", 0.6361, 0.3719, 0.4062], ["Si", 0.8707, 0.1221, 0.4027], ["Si", 0.6164, 0.8748, 0.4033], ["Si", 0.8774, 0.6204, 0.4024], ["Si", 0.9947, 0.2466, 0.3565], ["Si", 0.2505, 0.9996, 0.361], ["Si", 0.0015, 0.7535, 0.36], ["Si", 0.2537, 0.5004, 0.3567], ["Si", 0.5021, 0.2546, 0.3593], ["Si", 0.7474, 0.9955, 0.3581], ["Si", 0.4977, 0.751, 0.3574], ["Si", 0.7527, 0.4967, 0.358], ["Si", 0.125, 0.125, 0.3128], ["Si", 0.375, 0.375, 0.3128], ["Si", 0.125, 0.625, 0.3128], ["Si", 0.375, 0.875, 0.3128], ["Si", 0.625, 0.125, 0.3128], ["Si", 0.875, 0.375, 0.3128], ["Si", 0.625, 0.625, 0.3128], ["Si", 0.875, 0.875, 0.3128], ["Si", 0.0, 0.0, 0.2681], ["Si", 0.25, 0.25, 0.2681], ["Si", 0.0, 0.5, 0.2681], ["Si", 0.25, 0.75, 0.2681], ["Si", 0.5, 0.0, 0.2681], ["Si", 0.75, 0.25, 0.2681], ["Si", 0.5, 0.5, 0.2681], ["Si", 0.75, 0.75, 0.2681], ["Si", 0.125, 0.375, 0.2234], ["Si", 0.375, 0.125, 0.2234], ["Si", 0.125, 0.875, 0.2234], ["Si", 0.375, 0.625, 0.2234], ["Si", 0.625, 0.375, 0.2234], ["Si", 0.875, 0.125, 0.2234], ["Si", 0.625, 0.875, 0.2234], ["Si", 0.875, 0.625, 0.2234], ["Si", 0.0, 0.25, 0.1787], ["Si", 0.25, 0.0, 0.1787], ["Si", 0.0, 0.75, 0.1787], ["Si", 0.25, 0.5, 0.1787], ["Si", 0.5, 0.25, 0.1787], ["Si", 0.75, 0.0, 0.1787], ["Si", 0.5, 0.75, 0.1787], ["Si", 0.75, 0.5, 0.1787], ["Si", 0.125, 0.125, 0.1341], ["Si", 0.375, 0.375, 0.1341], ["Si", 0.125, 0.625, 0.1341], ["Si", 0.375, 0.875, 0.1341], ["Si", 0.625, 0.125, 0.1341], ["Si", 0.875, 0.375, 0.1341], ["Si", 0.625, 0.625, 0.1341], ["Si", 0.875, 0.875, 0.1341], ["Si", 0.9975, 0.0074, 0.0902], ["Si", 0.252, 0.248, 0.0866], ["Si", 0.0039, 0.4997, 0.0887], ["Si", 0.2477, 0.75, 0.0895], ["Si", 0.4984, 0.0041, 0.0867], ["Si", 0.7451, 0.2517, 0.0889], ["Si", 0.4954, 0.5034, 0.0882], ["Si", 0.747, 0.7494, 0.0909], ["Si", 0.1269, 0.3742, 0.0416], ["Si", 0.3786, 0.1316, 0.0372], ["Si", 0.1271, 0.8855, 0.048], ["Si", 0.3639, 0.6229, 0.0424], ["Si", 0.6196, 0.3776, 0.0439], ["Si", 0.8705, 0.1274, 0.0439], ["Si", 0.6187, 0.8648, 0.0451], ["Si", 0.8752, 0.6296, 0.0475], ["Si", 0.9705, 0.2782, 0.0], ["Si", 0.2668, 0.9779, 0.9981], ["Si", 0.984, 0.7776, 0.0072], ["Si", 0.2654, 0.4792, 0.9934], ["Si", 0.4865, 0.2827, 0.9914], ["Si", 0.7684, 0.9693, 0.0052], ["Si", 0.4707, 0.764, 0.9985], ["Si", 0.7656, 0.4894, 0.0041], ["O", 0.8472, 0.6238, 0.8106], ["O", 0.7142, 0.1278, 0.7472], ["O", 0.238, 0.2946, 0.6801], ["O", 0.7664, 0.264, 0.5916], ["Sn", 0.857, 0.4379, 0.5775], ["O", 0.8951, 0.0136, 0.7083], ["Ga", 0.4003, 0.1411, 0.7876], ["O", 0.4102, 0.1049, 0.6487], ["O", 0.6879, 0.1316, 0.6592], ["O", 0.7115, 0.5426, 0.959], ["Sn", 0.4323, 0.9061, 0.6412], ["O", 0.7962, 0.7268, 0.5641], ["O", 0.3478, 0.8071, 0.693], ["O", 0.6323, 0.6308, 0.4677], ["O", 0.9607, 0.4887, 0.7287], ["O", 0.0062, 0.3774, 0.8538], ["O", 0.308, 0.7462, 0.4949], ["O", 0.5235, 0.709, 0.7763], ["O", 0.4937, 0.9956, 0.7897], ["Ga", 0.6619, 0.6295, 0.5346], ["O", 0.0391, 0.8388, 0.7939], ["O", 0.4952, 0.3937, 0.8729], ["O", 0.9731, 0.0132, 0.5034], ["O", 0.7546, 0.4909, 0.5292], ["O", 0.6107, 0.2064, 0.8217], ["O", 0.2931, 0.2379, 0.9225], ["O", 0.1154, 0.9059, 0.6835], ["O", 0.0597, 0.7212, 0.9676], ["Sn", 0.3036, 0.3565, 0.8715], ["O", 0.8588, 0.0596, 0.8113], ["Sn", 0.2308, 0.0907, 0.8951], ["O", 0.4748, 0.449, 0.4911], ["Ga", 0.3519, 0.185, 0.698], ["O", 0.0516, 0.127, 0.8753], ["O", 0.204, 0.5167, 0.9462], ["Sn", 0.4113, 0.8494, 0.5331], ["O", 0.2162, 0.5461, 0.7229], ["O", 0.3266, 0.8798, 0.5884], ["O", 0.5138, 0.3682, 0.6195], ["O", 0.7239, 0.7629, 0.9141], ["O", 0.9308, 0.4034, 0.6409], ["Sn", 0.7629, 0.5811, 0.8987], ["O", 0.9434, 0.6094, 0.8906], ["O", 0.5392, 0.9364, 0.6972], ["O", 0.5605, 0.2406, 0.9473], ["O", 0.7853, 0.8842, 0.6489], ["O", 0.0156, 0.8435, 0.5934], ["Sn", 0.9124, 0.1515, 0.7565], ["O", 0.9779, 0.2389, 0.703], ["Sn", 0.5551, 0.1819, 0.6123], ["Sn", 0.2438, 0.5066, 0.7888], ["Sn", 0.9167, 0.8441, 0.5308], ["O", 0.4948, 0.2185, 0.552], ["O", 0.4775, 0.228, 0.7403], ["Ga", 0.0937, 0.6249, 0.9224], ["O", 0.7373, 0.5355, 0.6246], ["O", 0.0825, 0.5847, 0.8059], ["Sn", 0.9256, 0.263, 0.8928], ["O", 0.5607, 0.9913, 0.5987], ["Sn", 0.8395, 0.2426, 0.656], ["O", 0.6524, 0.9384, 0.8613], ["Sn", 0.1568, 0.9322, 0.7459], ["Sn", 0.0715, 0.6705, 0.6114], ["Sn", 0.8408, 0.5367, 0.6812], ["Sn", 0.6278, 0.2703, 0.887], ["Sn", 0.9651, 0.9416, 0.6491], ["O", 0.3032, 0.0596, 0.7388], ["O", 0.8383, 0.3099, 0.7827], ["Ga", 0.5031, 0.5143, 0.8256], ["O", 0.8018, 0.2278, 0.4997], ["Sn", 0.9553, 0.4512, 0.7968], ["O", 0.5237, 0.5626, 0.567], ["Sn", 0.2899, 0.7879, 0.8457], ["Sn", 0.4428, 0.393, 0.5532], ["Sn", 0.783, 0.9383, 0.9055], ["Sn", 0.673, 0.0266, 0.8064], ["Sn", 0.4523, 0.8552, 0.7484], ["O", 0.3485, 0.6176, 0.8295], ["O", 0.5832, 0.7913, 0.5366], ["O", 0.6079, 0.621, 0.8613], ["O", 0.0691, 0.7641, 0.51], ["O", 0.8107, 0.8089, 0.4789], ["O", 0.2016, 0.0028, 0.9511], ["O", 0.5567, 0.7573, 0.628], ["O", 0.1222, 0.3611, 0.774], ["O", 0.9897, 0.296, 0.5579], ["O", 0.8008, 0.9749, 0.5584], ["O", 0.4312, 0.9807, 0.4902], ["Ga", 0.9953, 0.7088, 0.8379], ["O", 0.9585, 0.6682, 0.6604], ["O", 0.1419, 0.7207, 0.8751], ["O", 0.5036, 0.7027, 0.9524], ["O", 0.2028, 0.9547, 0.8518], ["O", 0.6211, 0.1145, 0.4612], ["O", 0.7287, 0.6499, 0.7107], ["O", 0.4269, 0.8474, 0.8791], ["O", 0.7095, 0.8773, 0.7621], ["O", 0.0067, 0.2395, 0.9502], ["O", 0.8814, 0.8776, 0.988], ["O", 0.0054, 0.4494, 0.4876], ["Sn", 0.6482, 0.3131, 0.7571], ["O", 0.3851, 0.3921, 0.9827], ["Sn", 0.1069, 0.3835, 0.7087], ["O", 0.272, 0.4388, 0.568], ["Sn", 0.5562, 0.5571, 0.6324], ["O", 0.3981, 0.4144, 0.7907], ["O", 0.3264, 0.1784, 0.8393], ["O", 0.9407, 0.1068, 0.6192], ["O", 0.2471, 0.3097, 0.4931], ["O", 0.2856, 0.8282, 0.7782], ["Sn", 0.1273, 0.4007, 0.533], ["Ga", 0.3085, 0.6359, 0.6829], ["Ga", 0.5546, 0.7569, 0.8982], ["O", 0.0215, 0.5384, 0.5697], ["O", 0.1525, 0.6099, 0.4508], ["O", 0.3754, 0.8776, 0.9899], ["O", 0.7345, 0.3634, 0.6981], ["O", 0.8695, 0.3866, 0.9912], ["O", 0.076, 0.078, 0.776], ["O", 0.4569, 0.5611, 0.6842], ["Sn", 0.6845, 0.8551, 0.5924], ["O", 0.6391, 0.4825, 0.7856], ["O", 0.7804, 0.1488, 0.8926], ["Sn", 0.7003, 0.6725, 0.7729], ["O", 0.238, 0.6437, 0.6292], ["Sn", 0.0205, 0.9874, 0.8338], ["O", 0.1228, 0.136, 0.4571], ["Sn", 0.7146, 0.9769, 0.7024], ["Sn", 0.8772, 0.1456, 0.5521], ["O", 0.7698, 0.3917, 0.8875], ["O", 0.9295, 0.8733, 0.8737], ["O", 0.7058, 0.0052, 0.9584]]}, "definitions": "The barrier for holes is the channel's valence edge less the insulator's, and that for electrons is the insulator's conduction edge less the channel's. By our own rule, the glass's valence edge passes over one filled level for every 20 anions, which in oxides usually puts it 0.2 to 0.7 eV under the highest, and with nitrogen can put it further. Its conduction edge passes over up to as many empty levels that are spread over fewer than ten atoms.", "notes_on_the_results": {"why_null": "Most of this design's stacks have no gap, so charge can cross their interfaces and pin the line-up. The mean barriers are left null, as are those of each stack with no gap."}, "run_times": ["r²SCAN and HSE06 on the channel's crystal in our DFT code (8 atoms): 26 s on 16 vCPUs (Intel Xeon).", "melt, quench and vibrations of the glass with PET-MAD, 6 runs (116 atoms): 1,945 to 2,359 s each on 4 vCPUs (AMD EPYC, Intel Xeon).", "r²SCAN relaxation of the glass in our DFT code, 6 runs (116 atoms): 123 to 520 s each on 16 vCPUs (AMD EPYC, Intel Xeon).", "levels of the glass in our DFT code, once with HSE06 and twice with dielectric-dependent PBE0, 6 runs (116 atoms): 634 to 884 s each on 16 vCPUs (Intel Xeon).", "melt and quench of the insulator on the channel with PET-MAD, 10 runs (220 atoms): 538 to 1,325 s each on 16 vCPUs (AMD EPYC, Intel Xeon).", "r²SCAN relaxation of the stack in our DFT code, 10 runs (220 atoms): 168 to 355 s each on 16 vCPUs (AMD EPYC, Intel Xeon)."]}